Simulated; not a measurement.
{"conductor": "WSi2 (C11b)", "space_group": "I4/mmm (139)", "shape": "a free-standing (110) film", "atoms_in_the_bare_cut's_repeat": "W5Si10", "cover_on_the_upper_face": "Cl", "nominal_thickness_nm_at_r²SCAN's_lattice": 1.14, "series": ["The (110) films of WSi2 (C11b), with Cl on the upper face", "Covers on the 1.14 nm (110) film of WSi2 (C11b)"], "about": "The ballistic conductance counts the channels that are open along the current, with the atoms at rest. It's the most that this perfect periodic structure could pass, with ideal contacts, and isn't a resistivity: a real line conducts far less once it's longer than a mean free path, and roughness can scatter its surface's states most.", "method": "Plane-wave PAW DFT in VASP, in r²SCAN, PBEsol, RPBE and PBEsol+SOC, at 450 eV, with the datasets Si, Cl and W_sv, about 13 Å of vacuum and no dipole correction. The structure is r²SCAN's, and in PBEsol and RPBE it's scaled evenly to that method's own bulk volume, without being relaxed again. PBEsol+SOC adds spin–orbit coupling to PBEsol's converged potential, without further self-consistency. The self-consistent run, which gives the work function, has a Gaussian smearing of 0.06 eV, and k-points that span 60 Å or more. In its fixed potential we took the bands and their slopes at 208 k-points in r²SCAN. Our own script then continued each level linearly across its cell of that mesh, found the chemical potential at 300 K, and averaged the number of open channels over the electrons' energies. The bulk's values are calculated likewise, along the same direction. The nominal thickness is that of a layer that holds the conductor's atoms at the bulk's mean volume for an atom. The adsorption energy is over the bare film and half of a molecule of Cl2, at 0 K and with no zero-point energy, so a negative one binds. 1 fΩ m² is 10⁻¹⁵ Ω m², and one quantum is 77.5 µS.", "structure_found_by": "It's a flat cut through the crystal. It keeps r²SCAN's bulk lattice along its plane, in the shortest repeat. PBEsol relaxed all its atoms, both as cut and from a shaken start with no symmetry. The shaken one ended no lower, to within 6 meV, so r²SCAN then relaxed the other. Longer repeats and other packings weren't searched, so it needn't be the lowest form, and a real film might reconstruct or break up. One Cl atom in each repeat was then set on the upper face at 6 places in turn, and the whole film was shaken and relaxed in PBEsol. Those ended up to 0.12 eV apart, and r²SCAN relaxed the lowest, in any symmetry that it nearly had and that cost it no energy. It did the same for the next that was over 0.02 eV higher, and this is the lower of the two. Other coverages, other orders and starts beneath the face weren't tried. The cover has one atom in each repeat of the bare film, or 5.6 per nm². It's perfectly ordered, so it changes the bands but scatters nothing. Its atoms lie 4.5 Å apart, in rows that are 3.9 Å apart and run at 60° to [1-1-1] and 60° to [1-10]. r²SCAN's relaxation has 0.1 eV of smearing, and k-points that span 40 Å or more. With those it also tried a start with parallel moments and one with mixed signs. No moment of 0.1 μB stayed that lowers the cell by 3 meV, so the final runs start with no spin.", "tests": "Our sums gave free electrons' exact conductance within 1% in one, two and three dimensions, but they can miscount at a node or a small gap, usually upwards, unless the mesh there is very fine. Several metals' bulk conductances are within about 1% of those that a second code, our DFT code, gave by another method, and CoSi's and CuAl2's within 3%. A finer mesh moved most tested bulks' by at most about 1%. In seven films, of Cu, Ru, Mo, NiAl, MoP, CoSi and NbAs, a cutoff of 600 eV, 5 Å more vacuum, denser k-points or a finer mesh for the bands moved r²SCAN's conductance by at most 1.1%, its excess energy by 0.4% and its work function by 0.03 eV (0.7%). ", "lab_check": "The conductance hasn't been checked against measurements. The work functions missed our check, on 24 clean faces of ten elements, in films of 1.5 nm or more, against Derry, Kern and Worth's recommended values (as arXiv:1902.07811 quotes them). On average r²SCAN's were 0.28 eV (5.9%) off, PBEsol's 0.20 eV (4.2%) and RPBE's 0.41 eV (8.7%), mostly too low, where our mark was 5%. Their changes between faces were 38 to 43% off, against a mark of 35%, though about 89% had the right sign.", "results": {"r²SCAN": {"ballistic_conductance_along": {"[1-1-1]": {"in_quanta_of_2e2_over_h_per_nm_of_width": 6.62, "per_area_of_the_cross_section_per_fOhm_m2": 0.451, "the_bulk's_per_fOhm_m2": 0.152, "over_the_bulk's": 2.96, "over_the_bare_film's": 1.12, "quanta_with_the_chemical_potential_shifted_by_eV": {"-0.2": 5.72, "-0.1": 6.41, "+0.1": 5.6, "+0.2": 4.98}, "conductivity_over_the_bulk's_if_all_states_had_one_lifetime": 1.47}, "[1-10]": {"in_quanta_of_2e2_over_h_per_nm_of_width": 6.06, "per_area_of_the_cross_section_per_fOhm_m2": 0.413, "the_bulk's_per_fOhm_m2": 0.131, "over_the_bulk's": 3.15, "over_the_bare_film's": 0.986, "quanta_with_the_chemical_potential_shifted_by_eV": {"-0.2": 4.98, "-0.1": 5.47, "+0.1": 5.32, "+0.2": 5.48}, "conductivity_over_the_bulk's_if_all_states_had_one_lifetime": 1.63}}, "density_of_states_at_the_chemical_potential_per_eV_and_atom_of_the_conductor": 0.506, "the_bulk's_density_of_states": 0.0638, "mean_of_the_two_faces'_work_functions_eV": 5.06, "adsorption_energy_eV_per_atom": -2.25}, "PBEsol": {"lengths_scaled_by": 0.9988, "ballistic_conductance_along": {"[1-1-1]": {"in_quanta_of_2e2_over_h_per_nm_of_width": 7.3, "per_area_of_the_cross_section_per_fOhm_m2": 0.498, "the_bulk's_per_fOhm_m2": 0.168, "over_the_bulk's": 2.97, "over_the_bare_film's": 1.11, "quanta_with_the_chemical_potential_shifted_by_eV": {"-0.2": 6.19, "-0.1": 7.05, "+0.1": 6.21, "+0.2": 5.63}, "conductivity_over_the_bulk's_if_all_states_had_one_lifetime": 1.4}, "[1-10]": {"in_quanta_of_2e2_over_h_per_nm_of_width": 6.58, "per_area_of_the_cross_section_per_fOhm_m2": 0.449, "the_bulk's_per_fOhm_m2": 0.138, "over_the_bulk's": 3.27, "over_the_bare_film's": 0.948, "quanta_with_the_chemical_potential_shifted_by_eV": {"-0.2": 5.3, "-0.1": 6.26, "+0.1": 5.91, "+0.2": 6.19}, "conductivity_over_the_bulk's_if_all_states_had_one_lifetime": 1.59}}, "density_of_states_at_the_chemical_potential_per_eV_and_atom_of_the_conductor": 0.558, "the_bulk's_density_of_states": 0.073, "mean_of_the_two_faces'_work_functions_eV": 5.08, "adsorption_energy_eV_per_atom": -2.18}, "RPBE": {"lengths_scaled_by": 1.0097, "ballistic_conductance_along": {"[1-1-1]": {"in_quanta_of_2e2_over_h_per_nm_of_width": 7.28, "per_area_of_the_cross_section_per_fOhm_m2": 0.492, "the_bulk's_per_fOhm_m2": 0.159, "over_the_bulk's": 3.09, "over_the_bare_film's": 1.16, "quanta_with_the_chemical_potential_shifted_by_eV": {"-0.2": 6.08, "-0.1": 6.81, "+0.1": 6.4, "+0.2": 5.52}, "conductivity_over_the_bulk's_if_all_states_had_one_lifetime": 1.41}, "[1-10]": {"in_quanta_of_2e2_over_h_per_nm_of_width": 6.1, "per_area_of_the_cross_section_per_fOhm_m2": 0.412, "the_bulk's_per_fOhm_m2": 0.133, "over_the_bulk's": 3.1, "over_the_bare_film's": 0.942, "quanta_with_the_chemical_potential_shifted_by_eV": {"-0.2": 5.24, "-0.1": 5.81, "+0.1": 5.75, "+0.2": 6.15}, "conductivity_over_the_bulk's_if_all_states_had_one_lifetime": 1.46}}, "density_of_states_at_the_chemical_potential_per_eV_and_atom_of_the_conductor": 0.593, "the_bulk's_density_of_states": 0.0739, "mean_of_the_two_faces'_work_functions_eV": 4.96, "adsorption_energy_eV_per_atom": -1.92}, "PBEsol+SOC": {"lengths_scaled_by": 0.9988, "ballistic_conductance_along": {"[1-1-1]": {"in_quanta_of_2e2_over_h_per_nm_of_width": 6.49, "per_area_of_the_cross_section_per_fOhm_m2": 0.443, "the_bulk's_per_fOhm_m2": 0.164, "over_the_bulk's": 2.71, "over_the_bare_film's": 1.1, "quanta_with_the_chemical_potential_shifted_by_eV": {"-0.2": 6.09, "-0.1": 6.28, "+0.1": 5.69, "+0.2": 5.57}, "conductivity_over_the_bulk's_if_all_states_had_one_lifetime": 1.23}, "[1-10]": {"in_quanta_of_2e2_over_h_per_nm_of_width": 5.72, "per_area_of_the_cross_section_per_fOhm_m2": 0.39, "the_bulk's_per_fOhm_m2": 0.132, "over_the_bulk's": 2.96, "over_the_bare_film's": 0.914, "quanta_with_the_chemical_potential_shifted_by_eV": {"-0.2": 5.47, "-0.1": 5.73, "+0.1": 5.44, "+0.2": 5.76}, "conductivity_over_the_bulk's_if_all_states_had_one_lifetime": 1.37}}, "density_of_states_at_the_chemical_potential_per_eV_and_atom_of_the_conductor": 0.547, "the_bulk's_density_of_states": 0.073}}, "agreement_on_the_conductance_per_area": {"[1-1-1]": {"range_across_methods_as_percent_of_their_mean": 12, "it_is": "above the bulk's in every method"}, "[1-10]": {"range_across_methods_as_percent_of_their_mean": 14, "it_is": "above the bulk's in every method"}}, "inside_the_film": {"about": "In r²SCAN. The shares of the conductance along [1-1-1] weigh each state by its projections on the atoms' spheres, which favour d orbitals.", "layers": 5, "spacings_of_the_top_layers_in_the_bulk_and_here_A": [[2.273, 2.252], [2.273, 2.281], [2.273, 2.273]], "the_cover": {"atoms_per_nm2": 5.6, "height_over_the_conductor's_highest_atom_A": 2.37, "bonds_within_1.25_times_its_shortest_A": {"W": [2.37]}, "percent_of_the_conductance": 7.3}, "percent_of_the_conductance_by_layer_from_the_top": [["WSi2", 31.6], ["WSi2", 8.8], ["WSi2", 9.2], ["WSi2", 11.6], ["WSi2", 31.5]]}, "structure_in_r²SCAN": {"repeat_A": [[4.5148, 0.0, 0.0], [2.227, 3.9273, 0.0]], "currents'_directions": {"[1-1-1]": [1.0, 0.0, 0.0], "[1-10]": [0.503, -0.864, 0.0]}, "atoms_A": [["Si", 4.596, 2.685, 7.456], ["Si", 2.419, 1.417, 7.456], ["W", 0.136, 0.087, 7.606], ["Si", 1.254, 0.738, 9.736], ["Si", 5.76, 3.363, 9.736], ["W", 3.507, 2.051, 9.784], ["Si", 4.631, 2.706, 12.021], ["Si", 2.383, 1.396, 12.021], ["W", 0.136, 0.087, 12.032], ["Si", 1.253, 0.737, 14.316], ["Si", 5.761, 3.364, 14.316], ["W", 3.507, 2.051, 14.286], ["Si", 4.603, 2.689, 16.547], ["Si", 2.41, 1.412, 16.547], ["W", 0.136, 0.087, 16.58], ["Cl", 0.134, 0.086, 18.951]]}, "run_times": ["r²SCAN relaxation of a bulk crystal, in VASP, 2 runs (3 atoms): 59 to 133 s each on 16 vCPUs (AMD EPYC, Intel Xeon).", "r²SCAN bands of a bulk crystal, in VASP (3 atoms): 1,541 s on 32 vCPUs (Intel Xeon).", "PBEsol relaxation of a bulk crystal, in VASP, 2 runs (3 atoms): 16 to 63 s each on 16 vCPUs (AMD EPYC, Intel Xeon).", "PBEsol bands of a bulk crystal, in VASP (3 atoms): 377 s on 32 vCPUs (Intel Xeon).", "RPBE relaxation of a bulk crystal, in VASP, 2 runs (3 atoms): 25 to 100 s each on 16 vCPUs (AMD EPYC, Intel Xeon).", "RPBE bands of a bulk crystal, in VASP (3 atoms): 729 s on 32 vCPUs (AMD EPYC).", "PBEsol bands with spin–orbit coupling of a bulk crystal, in VASP (3 atoms): 2,118 s on 32 vCPUs (Intel Xeon).", "PBEsol relaxation of a film, in VASP, 10 runs (15 to 16 atoms): 113 to 2,374 s each on 16 vCPUs (AMD EPYC, Intel Xeon).", "r²SCAN relaxation of a film, in VASP, 3 runs (15 to 16 atoms): 460 to 1,162 s each on 16 vCPUs (AMD EPYC, Intel Xeon).", "r²SCAN single point of a film, in VASP, 7 runs (15 to 16 atoms): 421 to 1,360 s each on 16 vCPUs (AMD EPYC, Intel Xeon).", "r²SCAN bands of a film, in VASP, 2 runs (15 to 16 atoms): 1,863 to 2,754 s each on 16 vCPUs (AMD EPYC, Intel Xeon).", "r²SCAN single point of a bulk crystal, in VASP (3 atoms): 194 s on 16 vCPUs (AMD EPYC).", "PBEsol bands of a film, in VASP, 2 runs (15 to 16 atoms): 1,030 to 1,379 s each on 16 vCPUs (AMD EPYC).", "PBEsol single point of a bulk crystal, in VASP (3 atoms): 129 s on 16 vCPUs (Intel Xeon).", "RPBE bands of a film, in VASP, 2 runs (15 to 16 atoms): 823 to 1,090 s each on 16 vCPUs (AMD EPYC).", "RPBE single point of a bulk crystal, in VASP (3 atoms): 82 s on 16 vCPUs (Intel Xeon).", "PBEsol bands with spin–orbit coupling of a film, in VASP, 2 runs (15 to 16 atoms): 3,858 to 4,023 s each on 16 vCPUs (AMD EPYC, Intel Xeon).", "PBEsol relaxation of a film, in VASP, which ended unfinished, 2 runs (16 atoms): 2,538 to 2,980 s each on 16 vCPUs (AMD EPYC, Intel Xeon).", "r²SCAN relaxation of a film, in VASP, which ended unfinished (16 atoms): 7,268 s on 16 vCPUs (AMD EPYC).", "r²SCAN relaxation of a molecule, in VASP, 2 runs (2 atoms): 20 to 36 s each on 16 vCPUs (Intel Xeon).", "r²SCAN single point of a molecule, in VASP (2 atoms): 18 s on 16 vCPUs (AMD EPYC).", "PBEsol single point of a film, in VASP (15 atoms): 166 s on 16 vCPUs (AMD EPYC).", "PBEsol relaxation of a molecule, in VASP, 2 runs (2 atoms): 10 to 11 s each on 16 vCPUs (Intel Xeon).", "PBEsol single point of a molecule, in VASP (2 atoms): 6 s on 16 vCPUs (Intel Xeon).", "RPBE single point of a film, in VASP (15 atoms): 260 s on 16 vCPUs (AMD EPYC).", "RPBE relaxation of a molecule, in VASP, 2 runs (2 atoms): 8 to 14 s each on 16 vCPUs (AMD EPYC).", "RPBE single point of a molecule, in VASP (2 atoms): 9 s on 16 vCPUs (AMD EPYC)."]}